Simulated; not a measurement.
{"formula": "MnFe2Cl6", "space_group": "Ibam", "property": "electric field gradients and quadrupole couplings", "method": {"name": "r²SCAN+U+rVV10 (U = 1.7 eV on Mn and 2.5 eV on Fe)", "program": "dft", "known_error": "In our tests on 74 crystals, none a known magnet or with a U, 83 quadrupole couplings lay typically 10% from the measured ones, but small ones can be far off, and in four salts with nearly degenerate d orbitals Fe's Mössbauer splittings were mostly 1.6 to 3 times too large."}, "notes": ["The gradients are for atoms at rest. Vzz is the tensor's principal value of largest size. A coupling is the size of eQVzz/h, for the isotope's tabulated quadrupole moment Q (Stone, IAEA, INDC(NDS)-0833, 2021). A site's number counts its element's sites in the structure's order.", "The gradients are those of the magnetic state, whose order, uneven filling of the orbitals or slight distortion can give a site a gradient or an asymmetry that the structure's symmetry forbids. Where it makes a site's atoms differ, the largest is given. An NQR line leaves out the hyperfine field of that order, which would split it.", "The remaining notes are on the crystal's structure and ground state.", "In our tests on five chlorides and bromides, the gap in r²SCAN with a U was up to 1.5 eV too narrow.", "r²SCAN+U+rVV10 can choose the wrong magnetic order, or give one to a crystal that really has none."], "caution": "The crystal's structure or ground state is in some doubt; see the notes after the results.", "values": {"sites": {"Mn": {"Vzz_1e21_V_per_m2": 0.26, "asymmetry": 0.74, "isotope": "55Mn", "quadrupole_coupling_size_MHz": 2.06, "highest_NQR_line_MHz": 0.569}, "Fe": {"Vzz_1e21_V_per_m2": 12.0, "asymmetry": 0.02}, "Cl1": {"Vzz_1e21_V_per_m2": -12.4, "asymmetry": 0.01, "Vzz_axis": "along c", "isotope": "35Cl", "quadrupole_coupling_size_MHz": 24.6, "highest_NQR_line_MHz": 12.3}, "Cl2": {"Vzz_1e21_V_per_m2": 10.2, "asymmetry": 0.73, "isotope": "35Cl", "quadrupole_coupling_size_MHz": 20.1, "highest_NQR_line_MHz": 10.9}}}, "structure": {"cell": {"a": 5.212, "b": 10.451, "c": 14.626}, "sites": [["Mn", "4a", 0, 0, 0.25], ["Fe", "8j", 0.2463, 0.1218, 0], ["Cl", "8j", 0.2562, 0.3764, 0], ["Cl", "16k", 0.2686, 0.132, 0.1592]], "relaxed_in": "r²SCAN+U+rVV10 (U = 1.7 eV on Mn and 2.5 eV on Fe)", "starting_structure": "a calculated one from the Alexandria database"}, "ground_state": {"method": "r²SCAN+U+rVV10", "program": "dft", "energy_above_hull_meV_per_atom": 86, "magnetic_order": "antiferromagnetic"}, "notes_on_the_results": {"notes": ["By Löwdin's projections, Cl1's p orbital along the axis of Vzz holds 1.97 electrons, and the two across it 1.84 each on average; Cl2's p orbital along the axis of Vzz holds 1.78 electrons, and the two across it 1.92 each on average. These counts move charge from anions to cations, so they compare only between sites with like neighbours, and to about 0.03 electron. In our tests an imbalance of under 0.2 electron followed the gradient poorly.", "The remaining notes are on the crystal's structure and ground state.", "The crystal's relaxation moved far from the starting structure.", "The electrons with a U may settle in several states, and this is the lowest that a search found in this cell."]}, "run_times": {"this_property": ["r²SCAN+U+rVV10 single point with electric field gradients (36 atoms, 60 k-points, spin-polarised): 53 s on 16 vCPUs (AMD EPYC).", "r²SCAN+U+rVV10 single point (36 atoms, 60 k-points, spin-polarised): 3.8 min on 16 vCPUs (Intel Xeon).", "Together these used 74 vCPU-minutes."]}}